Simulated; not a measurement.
{"material": "amorphous Al₀.₇Ti₀.₃O₁.₆₅ on AlGaAs₂", "family": "amorphous insulators on silicon, germanium and other cubic channels", "design": {"channel": "AlGaAs2", "host": "Al", "guest": "Ti", "share": 0.3, "nitrogen": 0}, "what": "one cell of amorphous Al₀.₇Ti₀.₃O₁.₆₅", "formula": "Al30Ti13O71", "method": "Quenched from the melt with the learned potential PET-MAD, which also gave the vibrations, and relaxed with its cell in r²SCAN (our DFT code). The gap with vibrations is from one snapshot, so its difference from the gap at rest is noisy. A gap is at Γ. It passes over one filled level for every 20 anions, and up to as many empty ones that are spread over fewer than ten atoms. The optical permittivity is from r²SCAN in VASP.", "check_against_measurements": {"summary": "This method failed its check, against internal photoemission from one group on 12 channels and photoemission from seven groups on silicon. Between channels, a change in the insulator's conduction edge over the channel's valence edge was 0.68 eV off (root mean square), where 0.5 was allowed and predicting no change gives 0.70. A change of insulator was 0.69 eV off for electrons, against 0.64, and 0.87 for holes, against 0.92. Without silica, both were about twice as far off as predicting no change. Against internal photoemission, the conduction edges of insulators other than silica lay 0.5 eV too low on silicon, on average, and 0.5 eV too high on germanium. Barriers for holes were 0.7 eV too high on average, and Al₂O₃'s and HfO₂'s on silicon 0.9 to 2.3 eV too high. Nine of the alloy channels weren't compared, SiGe among them. The channel's gap, which the barrier for electrons subtracts, is unchecked, as are the density, the permittivity and the bonds.", "properties": {}}, "caveats": ["By our own rule, a cell is partly crystallised if its cations' strongest Bragg peak is over half a perfect crystal's. Glassy ones have 0.15 to 0.4 of it, and some lie between.", "The hybrid's gaps of these glasses can miss those of real films by about 2 eV either way. Silica's is 9.9 eV against a measured 8.9 (Afanas'ev and Stesmans, 2000)."], "quench_ps": 13.8, "partly_crystallised": false, "density_g_cm3": 2.961, "optical_permittivity_zz": 3.196, "gap_ev": {"r2scan": 3.428, "hse06": 4.747, "dielectric_dependent_pbe0": 6.173, "dielectric_dependent_pbe0_with_vibrations": 5.803}, "cations": {"Al": {"anions_around": 4.433, "median_bond_angstrom": 1.801}, "Ti": {"anions_around": 5.231, "median_bond_angstrom": 1.923}}, "largest_force_left_ev_angstrom": 0.049, "structure_from_learned_potential": {"lattice_angstrom": [[11.292, 0.0, 0.0], [0.0, 11.292, 0.0], [0.0, 0.0, 11.292]], "sites_fractional": [["O", 0.8084, 0.3976, 0.6986], ["O", 0.3915, 0.0314, 0.7171], ["O", 0.5412, 0.9273, 0.3334], ["O", 0.2297, 0.4526, 0.6596], ["Al", 0.7091, 0.8349, 0.0794], ["Al", 0.2754, 0.0284, 0.456], ["Al", 0.6855, 0.1526, 0.6663], ["Al", 0.409, 0.0326, 0.8713], ["O", 0.9452, 0.2438, 0.8357], ["O", 0.8474, 0.4036, 0.9954], ["O", 0.5216, 0.0965, 0.1615], ["Al", 0.6037, 0.7915, 0.325], ["O", 0.9615, 0.1446, 0.4147], ["O", 0.5135, 0.3649, 0.022], ["O", 0.05, 0.4791, 0.831], ["Ti", 0.8036, 0.5834, 0.0056], ["Al", 0.5185, 0.822, 0.858], ["O", 0.9325, 0.3673, 0.224], ["O", 0.8698, 0.1409, 0.1244], ["Al", 0.9896, 0.0447, 0.0822], ["O", 0.0506, 0.6602, 0.6577], ["Al", 0.8463, 0.2968, 0.1141], ["O", 0.7346, 0.792, 0.2308], ["Al", 0.5126, 0.5184, 0.9514], ["O", 0.1379, 0.2594, 0.2989], ["O", 0.7154, 0.9868, 0.0512], ["Al", 0.2017, 0.1843, 0.9653], ["O", 0.894, 0.4034, 0.4278], ["O", 0.0823, 0.1659, 0.0554], ["O", 0.5361, 0.5643, 0.6636], ["O", 0.5155, 0.703, 0.2316], ["O", 0.5631, 0.8067, 0.0239], ["O", 0.3574, 0.6799, 0.623], ["Al", 0.0116, 0.0093, 0.3551], ["O", 0.259, 0.7241, 0.0484], ["O", 0.7002, 0.2752, 0.1717], ["O", 0.7605, 0.2096, 0.5418], ["O", 0.3102, 0.0742, 0.3109], ["O", 0.4378, 0.5735, 0.0846], ["Al", 0.1045, 0.6658, 0.3738], ["Ti", 0.9116, 0.7837, 0.2508], ["Al", 0.6543, 0.1328, 0.4413], ["O", 0.3779, 0.9299, 0.5092], ["Ti", 0.2021, 0.406, 0.5034], ["O", 0.3847, 0.4726, 0.8489], ["O", 0.6867, 0.1971, 0.9405], ["O", 0.6003, 0.2756, 0.7153], ["O", 0.1704, 0.7573, 0.4787], ["Al", 0.4509, 0.3367, 0.3615], ["O", 0.9282, 0.888, 0.1227], ["Ti", 0.2208, 0.4493, 0.8165], ["Al", 0.0757, 0.1404, 0.5388], ["Ti", 0.5697, 0.285, 0.8849], ["O", 0.6192, 0.4493, 0.8503], ["O", 0.2375, 0.1289, 0.5782], ["O", 0.0994, 0.7578, 0.2431], ["O", 0.2434, 0.6493, 0.8149], ["Al", 0.5584, 0.5523, 0.1931], ["Al", 0.6222, 0.5386, 0.4237], ["O", 0.3418, 0.354, 0.4669], ["Ti", 0.4449, 0.2326, 0.1022], ["Al", 0.4839, 0.9613, 0.6142], ["O", 0.549, 0.23, 0.401], ["Al", 0.6989, 0.0456, 0.9077], ["O", 0.7162, 0.544, 0.2973], ["O", 0.0423, 0.0799, 0.6855], ["O", 0.3699, 0.8746, 0.9035], ["Ti", 0.7023, 0.1161, 0.1761], ["O", 0.9456, 0.6432, 0.3586], ["O", 0.038, 0.7423, 0.8873], ["O", 0.2387, 0.0709, 0.8658], ["Al", 0.9339, 0.0938, 0.7981], ["Al", 0.6384, 0.4411, 0.694], ["O", 0.6064, 0.0515, 0.5745], ["O", 0.8548, 0.5776, 0.8469], ["Al", 0.3995, 0.5996, 0.7564], ["O", 0.9169, 0.8877, 0.3621], ["O", 0.9375, 0.9963, 0.9223], ["O", 0.0754, 0.299, 0.5209], ["O", 0.2099, 0.3117, 0.884], ["Al", 0.9563, 0.8442, 0.9713], ["Al", 0.8049, 0.359, 0.5441], ["Ti", 0.9044, 0.3937, 0.8387], ["Al", 0.1898, 0.8442, 0.1488], ["Al", 0.1918, 0.1484, 0.2115], ["Al", 0.5106, 0.7027, 0.592], ["O", 0.4475, 0.1767, 0.9208], ["O", 0.5676, 0.9765, 0.8601], ["O", 0.8087, 0.7612, 0.9813], ["Ti", 0.874, 0.5117, 0.2899], ["Al", 0.9967, 0.6246, 0.796], ["O", 0.6749, 0.4475, 0.5342], ["O", 0.3933, 0.3129, 0.2211], ["Al", 0.432, 0.9935, 0.2498], ["O", 0.595, 0.6947, 0.4578], ["O", 0.1216, 0.9993, 0.4614], ["O", 0.1928, 0.8692, 0.7259], ["O", 0.7307, 0.0727, 0.3217], ["O", 0.5362, 0.8261, 0.6861], ["Al", 0.0013, 0.2922, 0.3629], ["Ti", 0.4264, 0.7403, 0.0913], ["O", 0.0917, 0.0161, 0.2181], ["O", 0.2957, 0.1585, 0.0888], ["O", 0.3458, 0.8767, 0.1782], ["Ti", 0.1913, 0.7304, 0.629], ["O", 0.6528, 0.5611, 0.0585], ["O", 0.49, 0.6673, 0.8696], ["Ti", 0.2138, 0.7886, 0.9041], ["Ti", 0.2188, 0.0309, 0.7108], ["O", 0.5116, 0.4815, 0.3305], ["O", 0.7772, 0.0724, 0.7674], ["O", 0.1234, 0.8951, 0.0143], ["O", 0.1565, 0.524, 0.4053], ["O", 0.89, 0.6002, 0.1413]]}, "structure_after_r2scan": {"lattice_angstrom": [[11.05, -0.068, 0.037], [-0.068, 11.373, 0.366], [0.037, 0.366, 11.47]], "sites_fractional": [["O", 0.8015, 0.4174, 0.6943], ["O", 0.4116, 0.0342, 0.7199], ["O", 0.5318, 0.9107, 0.333], ["O", 0.2346, 0.4629, 0.6578], ["Al", 0.7141, 0.8337, 0.0845], ["Al", 0.2747, 0.0245, 0.4626], ["Al", 0.6879, 0.1583, 0.6634], ["Al", 0.4278, 0.0198, 0.8727], ["O", 0.9398, 0.2622, 0.8208], ["O", 0.8539, 0.4056, 0.9991], ["O", 0.5071, 0.0921, 0.1603], ["Al", 0.5991, 0.7806, 0.3206], ["O", 0.9568, 0.1576, 0.4334], ["O", 0.5001, 0.3506, 0.0207], ["O", 0.0493, 0.4846, 0.832], ["Ti", 0.8137, 0.5818, 0.0094], ["Al", 0.5359, 0.8128, 0.8536], ["O", 0.9152, 0.3652, 0.2418], ["O", 0.8657, 0.1555, 0.1239], ["Al", 0.9839, 0.0602, 0.1004], ["O", 0.0527, 0.6723, 0.6583], ["Al", 0.8358, 0.3072, 0.125], ["O", 0.7393, 0.7934, 0.2369], ["Al", 0.5127, 0.5071, 0.9516], ["O", 0.1382, 0.28, 0.3144], ["O", 0.7098, 0.9863, 0.0618], ["Al", 0.1904, 0.162, 0.9464], ["O", 0.9011, 0.4215, 0.438], ["O", 0.0422, 0.1147, 0.9643], ["O", 0.5333, 0.5634, 0.6718], ["O", 0.5207, 0.6952, 0.2215], ["O", 0.5784, 0.7915, 0.0154], ["O", 0.3583, 0.6845, 0.6247], ["Al", 0.0088, 0.0367, 0.3614], ["O", 0.2632, 0.711, 0.0433], ["O", 0.6844, 0.2735, 0.1662], ["O", 0.7545, 0.2279, 0.536], ["O", 0.3071, 0.0608, 0.314], ["O", 0.4434, 0.5647, 0.0819], ["Al", 0.1038, 0.6743, 0.3769], ["Ti", 0.9163, 0.8048, 0.2594], ["Al", 0.659, 0.1425, 0.4399], ["O", 0.3753, 0.9282, 0.5265], ["Ti", 0.2041, 0.4138, 0.5073], ["O", 0.375, 0.4711, 0.8561], ["O", 0.6952, 0.1854, 0.94], ["O", 0.5975, 0.2721, 0.7213], ["O", 0.1731, 0.7663, 0.4727], ["Al", 0.4386, 0.3259, 0.3544], ["O", 0.9369, 0.9064, 0.1234], ["Ti", 0.2152, 0.4375, 0.8114], ["Al", 0.0793, 0.1459, 0.5515], ["Ti", 0.576, 0.2714, 0.8877], ["O", 0.6187, 0.4376, 0.8538], ["O", 0.2487, 0.1293, 0.5749], ["O", 0.1026, 0.7663, 0.243], ["O", 0.2419, 0.6531, 0.8138], ["Al", 0.566, 0.5475, 0.1881], ["Al", 0.6055, 0.5299, 0.4168], ["O", 0.3443, 0.3609, 0.4678], ["Ti", 0.4252, 0.2229, 0.0948], ["Al", 0.4946, 0.9601, 0.6167], ["O", 0.5379, 0.2208, 0.3966], ["Al", 0.7293, 0.0328, 0.9039], ["O", 0.7104, 0.5467, 0.2966], ["O", 0.0606, 0.0884, 0.7039], ["O", 0.3849, 0.8613, 0.9025], ["Ti", 0.6923, 0.1148, 0.1727], ["O", 0.9408, 0.6574, 0.3583], ["O", 0.0383, 0.7473, 0.8852], ["O", 0.2588, 0.0537, 0.8689], ["Al", 0.949, 0.1038, 0.8186], ["Al", 0.6323, 0.4399, 0.6963], ["O", 0.6165, 0.0543, 0.5732], ["O", 0.8532, 0.5888, 0.85], ["Al", 0.3958, 0.6009, 0.7612], ["O", 0.9214, 0.9074, 0.3611], ["O", 0.8873, 0.9703, 0.9003], ["O", 0.0793, 0.3041, 0.5336], ["O", 0.204, 0.2898, 0.8581], ["Al", 0.9612, 0.8487, 0.9745], ["Al", 0.8001, 0.3748, 0.5471], ["Ti", 0.895, 0.4027, 0.8377], ["Al", 0.2011, 0.8217, 0.1332], ["Al", 0.216, 0.1803, 0.2378], ["Al", 0.5152, 0.7008, 0.5922], ["O", 0.4518, 0.1585, 0.9336], ["O", 0.5895, 0.9663, 0.8564], ["O", 0.8225, 0.7561, 0.0054], ["Ti", 0.8736, 0.5206, 0.2927], ["Al", 0.0002, 0.633, 0.7976], ["O", 0.6585, 0.4461, 0.5334], ["O", 0.3636, 0.2795, 0.2289], ["Al", 0.4246, 0.9795, 0.2481], ["O", 0.5833, 0.6822, 0.4525], ["O", 0.1161, 0.0096, 0.4698], ["O", 0.2016, 0.8719, 0.7266], ["O", 0.7245, 0.0772, 0.3207], ["O", 0.5479, 0.8205, 0.6828], ["Al", 0.9975, 0.3044, 0.3771], ["Ti", 0.4321, 0.7302, 0.0784], ["O", 0.0796, 0.0728, 0.2231], ["O", 0.2576, 0.1733, 0.0833], ["O", 0.3505, 0.8701, 0.1647], ["Ti", 0.1957, 0.7429, 0.6235], ["O", 0.6601, 0.5452, 0.0573], ["O", 0.4952, 0.6594, 0.8697], ["Ti", 0.2152, 0.7857, 0.8939], ["Ti", 0.2356, 0.0327, 0.7122], ["O", 0.5058, 0.4674, 0.3164], ["O", 0.7901, 0.0969, 0.7609], ["O", 0.1271, 0.8833, 0.0088], ["O", 0.1552, 0.533, 0.4066], ["O", 0.9038, 0.583, 0.1432]]}, "run_times": ["r²SCAN and HSE06 on the channel's crystal in our DFT code (8 atoms): 41 s on 16 vCPUs (AMD EPYC).", "melt, quench and vibrations of the glass with PET-MAD, 6 runs (114 atoms): 2,612 to 3,048 s each on 4 vCPUs (AMD EPYC).", "r²SCAN relaxation of the glass in our DFT code, 6 runs (114 atoms): 104 to 600 s each on 16 vCPUs (AMD EPYC, Intel Xeon).", "levels of the glass in our DFT code, once with HSE06 and twice with dielectric-dependent PBE0, 6 runs (114 atoms): 201 to 953 s each on 16 vCPUs (AMD EPYC).", "melt and quench of the insulator on the channel with PET-MAD, 10 runs (251 atoms): 577 to 1,556 s each on 16 vCPUs (AMD EPYC, Intel Xeon).", "r²SCAN relaxation of the stack in our DFT code, 10 runs (251 atoms): 213 to 813 s each on 16 vCPUs (AMD EPYC, Intel Xeon)."]}